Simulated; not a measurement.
{"material": "amorphous SiO₂/largely crystalline HfO₂ with an oxide layer of 75% Zr and 25% P", "family": "dipole layers between amorphous silica and largely crystalline hafnia", "design": {"dopant": "P", "codopant": "Zr", "share": 75}, "added_cations_1e14_per_cm2": {"P": 1.81, "Zr": 5.44}, "method": "Learned potentials made this structure. NEP89 quenched the two films, and PET-MAD relaxed them, and then, with every mass set to 25 u, melted the middle of the stack at 5000 K, held it at 3200 K for 4.5 ps, cooled it to 1400 K in 9 ps and then to 100 K, and relaxed it. r²SCAN at 500 eV (PAW, Γ point, dipole correction) then relaxed it for up to 12 steps, towards 0.12 eV/Å. Atoms tagged 0 stayed where the potentials put them, and those tagged 2 moved as one body. The undoped stacks' and crystalline oxides' values were calculated beforehand in the DFT code, with the same PAW files. A threshold shift is the vacuum step of a blank, which is the same stack with a layer of HfO₂, less this stack's. In trials with P alone, no chain of bonds joined the silica to the hafnia in 3 of 16 cells. The shift of such a cell is that of two separate faces with the oxide between them, and not of a bonded gate stack.", "check_against_measurements": "This method missed its check: for six elements, differences between mean shifts were 0.32 V off, where 0.25 was allowed and predicting no change gives 0.44. That supports a large change's direction, and not its size. The other quantities are unchecked. No measured shift was compared for P. No measured shift was compared for Zr.", "limits": "There is no silicon channel, gate metal or fixed charge, and the layer was put at the interface by hand. The potentials have no explicit long-range electrostatics. PET-MAD's energies favour large dipoles more than r²SCAN's do, so it probably exaggerates differences between layers. The slab's free faces can set its gap. The melt's height is fixed by an assumed volume for each oxide, which the added thickness mostly repeats.", "note": "This is one small glass. Its step scatters from glass to glass by 0.6 to 1.2 V, depending on the layer, so only the mean of many is a prediction. A state's shares are as the DFT code divides it among the atoms, and another division would give other shares.", "zero_of_the_shifts": "The blank only adds HfO₂ to HfO₂, which should shift nothing, yet its vacuum step lies 0.26 ± 0.05 V from that of the stack with no layer, for an unknown cause. So the zero of these shifts is unsure by about that much, and those from the blank were mostly more negative than the measured ones. This layer's mean shift is negative from the blank and positive from the stack with no layer, so the calculation doesn't show which way it moves a threshold.", "threshold_shift_of_all_cells_V": {"mean": -0.114, "standard_error": 0.075, "cells": 125, "mean_from_the_stack_with_no_layer": 0.138}, "r2SCAN": {"vacuum_step_hafnia_less_silica_eV": -0.851, "slab_gap_eV": 4.375, "highest_filled_state_shares": {"Si": 0.0, "O": 0.94, "Hf": 0.05, "P": 0.0, "Zr": 0.0}, "lowest_empty_state_shares": {"Si": 0.0, "O": 0.34, "Hf": 0.14, "P": 0.0, "Zr": 0.51}, "threshold_shift_V": -1.551, "largest_force_left_eV_per_angstrom": 0.32, "dopants": {"P": {"effective_coordination_number": 3.85, "oxygen_bond_angstrom": 1.541, "share_of_its_oxygens_on_Si": 0.5, "share_of_its_oxygens_on_Hf": 0.25}, "Zr": {"effective_coordination_number": 4.44, "oxygen_bond_angstrom": 2.021, "share_of_its_oxygens_on_Si": 0.35, "share_of_its_oxygens_on_Hf": 0.52}}, "Si_O_Si_bridges": 42, "oxygens_on_one_Si": 12, "O_O_bonds": 0}, "structure_from_the_learned_potentials": {"cell_angstrom": [10.5, 10.5, 30.0], "elements": "Si O O O O O Si Si Si O O Si O O O O Si O Si O O Si Si O O O Si O O Si O O Si Si O Si O Si O O Si Si Si O O O O O Si O O O O O O O O O Si O O O Si O Si O Si O O O Si O Hf Hf Hf O O O O O O O O O O O O Hf Hf Hf O O Hf Hf Hf O Hf Hf O Hf Hf O O O O O Hf O O O Hf Hf O Hf O O O Hf O Hf O O O O O O O O Hf O O O O O O Hf Hf Hf O Hf O O O O O P Zr Zr Zr O Zr Zr P O O O O O O O Zr O O O O O O O O", "tags": "1110001011101001010110000001010001111000110010010101001010110110100101012222112221122111111211222121212111221111211122122111122222122121222111221111111111111111111111111", "positions_angstrom": [[9.916, 6.409, 11.397], [9.062, 5.702, 10.172], [3.896, 0.238, 9.551], [1.648, 9.165, 5.871], [3.771, 7.743, 5.493], [7.476, 1.032, 6.134], [2.182, 2.617, 13.205], [8.667, 5.42, 8.547], [5.64, 7.024, 15.407], [10.456, 3.118, 10.919], [8.672, 4.062, 13.464], [5.131, 8.196, 6.28], [10.292, 9.483, 12.941], [7.151, 5.95, 8.427], [3.136, 3.356, 7.436], [0.968, 1.575, 12.748], [9.757, 3.975, 6.525], [4.383, 7.713, 14.572], [4.71, 3.02, 7.408], [7.044, 6.806, 14.519], [1.818, 4.398, 9.563], [0.182, 9.459, 6.487], [2.316, 7.725, 6.189], [6.136, 0.165, 8.156], [9.752, 8.157, 6.15], [8.655, 4.036, 7.713], [6.038, 0.501, 6.597], [1.966, 9.758, 11.091], [9.465, 2.635, 5.72], [1.198, 4.161, 11.033], [4.958, 1.707, 6.47], [1.26, 6.576, 5.77], [10.224, 6.617, 6.335], [3.476, 9.503, 10.563], [10.336, 4.88, 16.385], [5.201, 1.808, 13.814], [9.107, 6.706, 12.813], [5.891, 5.716, 7.438], [1.317, 1.88, 8.738], [0.708, 3.971, 7.242], [5.315, 1.065, 9.317], [3.037, 8.601, 14.576], [0.189, 0.71, 8.897], [9.818, 6.382, 7.906], [6.062, 8.013, 16.598], [0.458, 9.828, 8.063], [9.933, 0.17, 5.771], [6.105, 0.927, 10.735], [9.016, 1.282, 6.488], [2.379, 3.623, 11.962], [6.062, 6.858, 6.264], [10.24, 0.596, 10.476], [9.345, 1.273, 8.108], [4.539, 5.926, 8.33], [3.559, 7.941, 10.068], [2.402, 7.455, 7.8], [0.258, 7.788, 11.103], [9.585, 5.311, 5.597], [10.236, 1.707, 11.67], [3.729, 2.029, 13.2], [4.741, 8.423, 7.851], [7.239, 9.282, 11.926], [1.031, 8.856, 12.101], [5.104, 2.772, 8.953], [5.99, 10.271, 11.898], [5.697, 9.625, 5.774], [1.774, 3.389, 8.307], [0.632, 5.432, 11.796], [5.662, 4.224, 6.839], [1.7, 3.318, 14.568], [3.788, 7.325, 8.606], [4.567, 9.528, 11.752], [4.442, 4.482, 24.067], [7.943, 9.735, 24.085], [6.192, 1.818, 22.97], [7.942, 0.703, 22.693], [2.529, 7.181, 20.838], [0.836, 7.34, 18.537], [6.194, 8.44, 24.454], [4.444, 3.229, 22.482], [7.946, 8.484, 22.5], [7.137, 9.744, 19.022], [9.972, 2.221, 17.077], [6.19, 5.63, 24.5], [6.189, 0.384, 24.506], [4.57, 5.112, 18.881], [6.201, 1.98, 20.668], [2.636, 5.963, 19.081], [4.3, 8.471, 20.326], [7.993, 2.497, 16.799], [6.168, 7.672, 20.793], [4.442, 0.702, 22.685], [9.676, 5.887, 18.148], [1.144, 3.352, 20.412], [4.442, 9.736, 24.082], [0.942, 0.703, 22.686], [0.942, 4.484, 24.072], [7.844, 3.309, 20.325], [4.445, 8.482, 22.498], [6.044, 1.016, 18.712], [7.941, 4.482, 24.071], [0.687, 4.93, 19.212], [2.692, 0.386, 24.503], [9.549, 7.27, 16.226], [9.711, 9.868, 20.217], [2.813, 4.552, 20.578], [2.694, 7.072, 22.979], [9.689, 3.19, 24.446], [6.976, 0.65, 16.872], [1.249, 2.075, 18.822], [4.642, 3.603, 20.428], [0.871, 8.612, 20.352], [9.695, 8.442, 24.456], [8.021, 8.411, 20.283], [9.807, 2.339, 20.728], [1.262, 9.979, 18.526], [7.943, 5.958, 22.687], [9.692, 1.821, 22.974], [3.696, 7.614, 18.676], [9.694, 7.073, 22.98], [2.694, 5.631, 24.5], [4.714, 10.339, 19.733], [2.54, 9.739, 20.672], [9.74, 7.325, 20.872], [2.685, 1.975, 20.891], [2.694, 3.191, 24.438], [0.938, 3.23, 22.488], [9.694, 0.386, 24.507], [2.692, 1.819, 22.969], [7.942, 3.23, 22.485], [8.544, 4.486, 18.875], [9.692, 5.631, 24.5], [0.944, 5.955, 22.686], [4.2, 2.332, 18.826], [0.943, 8.481, 22.498], [10.021, 0.884, 18.822], [0.942, 9.737, 24.081], [6.193, 7.073, 22.978], [6.191, 3.188, 24.439], [2.878, 0.694, 19.274], [6.345, 4.529, 20.7], [3.551, 10.2, 14.874], [4.444, 5.955, 22.682], [2.692, 8.443, 24.452], [2.003, 8.39, 15.797], [8.048, 2.682, 13.536], [4.685, 4.158, 17.218], [8.475, 8.665, 13.338], [7.638, 9.152, 17.004], [5.111, 5.575, 15.925], [1.136, 3.317, 16.515], [8.717, 5.63, 14.939], [3.7, 0.744, 16.019], [8.118, 1.749, 18.879], [8.076, 9.403, 15.012], [2.41, 1.474, 16.294], [9.563, 10.031, 17.303], [2.179, 8.396, 13.21], [4.797, 1.802, 15.444], [6.262, 3.009, 17.756], [0.475, 8.619, 17.0], [4.232, 0.193, 17.323], [8.426, 7.522, 18.512], [8.282, 1.934, 14.818], [2.615, 4.444, 17.321], [8.704, 1.806, 12.388], [5.887, 0.443, 13.374], [6.447, 2.866, 13.415], [7.757, 4.394, 16.007]]}, "structure_after_r2SCAN": {"cell_angstrom": [10.5, 10.5, 30.0], "elements": "Si O O O O O Si Si Si O O Si O O O O Si O Si O O Si Si O O O Si O O Si O O Si Si O Si O Si O O Si Si Si O O O O O Si O O O O O O O O O Si O O O Si O Si O Si O O O Si O Hf Hf Hf O O O O O O O O O O O O Hf Hf Hf O O Hf Hf Hf O Hf Hf O Hf Hf O O O O O Hf O O O Hf Hf O Hf O O O Hf O Hf O O O O O O O O Hf O O O O O O Hf Hf Hf O Hf O O O O O P Zr Zr Zr O Zr Zr P O O O O O O O Zr O O O O O O O O", "tags": "1110001011101001010110000001010001111000110010010101001010110110100101012222112221122111111211222121212111221111211122122111122222122121222111221111111111111111111111111", "positions_angstrom": [[10.006, 6.305, 11.328], [9.123, 5.598, 10.139], [3.939, 0.245, 9.56], [1.648, 9.165, 5.871], [3.771, 7.743, 5.493], [7.476, 1.032, 6.134], [2.371, 2.387, 13.141], [8.667, 5.42, 8.547], [5.638, 6.402, 15.298], [10.53, 3.025, 10.989], [8.781, 3.782, 13.414], [5.131, 8.196, 6.28], [10.606, 9.383, 12.953], [7.151, 5.95, 8.427], [3.136, 3.356, 7.436], [1.108, 1.412, 12.688], [9.757, 3.975, 6.525], [4.439, 7.114, 14.41], [4.71, 3.02, 7.408], [6.946, 6.089, 14.362], [1.849, 4.354, 9.589], [0.182, 9.459, 6.487], [2.316, 7.725, 6.189], [6.136, 0.165, 8.156], [9.752, 8.157, 6.15], [8.655, 4.036, 7.713], [6.038, 0.501, 6.597], [2.1, 9.714, 11.108], [9.465, 2.635, 5.72], [1.285, 4.056, 11.077], [4.958, 1.707, 6.47], [1.26, 6.576, 5.77], [10.224, 6.617, 6.335], [3.592, 9.469, 10.541], [10.568, 4.215, 16.367], [5.328, 1.501, 13.74], [9.133, 6.61, 12.683], [5.891, 5.716, 7.438], [1.317, 1.88, 8.738], [0.708, 3.971, 7.242], [5.348, 1.081, 9.322], [3.185, 8.106, 14.368], [0.189, 0.71, 8.897], [9.818, 6.382, 7.906], [6.175, 7.41, 16.431], [0.458, 9.828, 8.063], [9.933, 0.17, 5.771], [6.192, 0.932, 10.699], [9.016, 1.282, 6.488], [2.486, 3.489, 11.962], [6.062, 6.858, 6.264], [10.297, 0.505, 10.461], [9.345, 1.273, 8.108], [4.539, 5.926, 8.33], [3.561, 7.902, 10.064], [2.402, 7.455, 7.8], [0.307, 7.716, 11.031], [9.585, 5.311, 5.597], [10.339, 1.579, 11.683], [3.899, 1.744, 13.035], [4.741, 8.423, 7.851], [7.484, 9.242, 11.626], [1.224, 8.684, 12.024], [5.104, 2.772, 8.953], [6.194, 10.162, 11.745], [5.697, 9.625, 5.774], [1.774, 3.389, 8.307], [0.722, 5.359, 11.792], [5.662, 4.224, 6.839], [2.006, 2.984, 14.567], [3.788, 7.325, 8.606], [4.786, 9.396, 11.609], [4.663, 3.727, 23.897], [8.163, 8.98, 23.915], [6.413, 1.063, 22.8], [8.163, -0.052, 22.523], [2.753, 6.452, 20.682], [1.024, 6.623, 18.365], [6.414, 7.685, 24.284], [4.664, 2.474, 22.312], [8.166, 7.729, 22.33], [7.34, 9.041, 18.855], [10.162, 1.481, 16.928], [6.411, 4.874, 24.33], [6.41, -0.372, 24.336], [4.768, 4.417, 18.769], [6.414, 1.252, 20.518], [2.81, 5.242, 18.949], [4.506, 7.738, 20.138], [8.259, 2.184, 16.857], [6.374, 6.945, 20.618], [4.663, -0.053, 22.515], [9.85, 5.154, 18.023], [1.36, 2.62, 20.259], [4.662, 8.981, 23.912], [1.162, -0.052, 22.516], [1.163, 3.728, 23.903], [8.057, 2.539, 20.199], [4.665, 7.727, 22.329], [6.251, 0.326, 18.532], [8.161, 3.727, 23.901], [0.824, 4.239, 19.167], [2.913, -0.369, 24.333], [9.732, 6.676, 16.071], [9.909, 9.119, 20.033], [3.017, 3.808, 20.43], [2.914, 6.317, 22.81], [9.909, 2.435, 24.276], [7.153, 0.029, 16.72], [1.464, 1.386, 18.63], [4.862, 2.892, 20.271], [1.064, 7.886, 20.197], [9.916, 7.687, 24.286], [8.22, 7.672, 20.086], [10.03, 1.576, 20.558], [1.435, 9.292, 18.373], [8.163, 5.202, 22.517], [9.912, 1.066, 22.804], [3.868, 6.887, 18.497], [9.914, 6.318, 22.811], [2.915, 4.876, 24.33], [4.907, 9.588, 19.474], [2.755, 9.0, 20.496], [9.952, 6.575, 20.692], [2.885, 1.228, 20.727], [2.914, 2.436, 24.268], [1.158, 2.475, 22.318], [9.914, -0.37, 24.337], [2.913, 1.064, 22.799], [8.162, 2.475, 22.315], [8.794, 3.559, 18.59], [9.913, 4.876, 24.33], [1.164, 5.2, 22.516], [4.4, 1.62, 18.684], [1.163, 7.726, 22.329], [10.214, 0.179, 18.642], [1.163, 8.982, 23.911], [6.414, 6.318, 22.809], [6.412, 2.433, 24.27], [3.078, -0.032, 19.113], [6.594, 3.798, 20.516], [3.786, 9.675, 14.6], [4.664, 5.2, 22.512], [2.913, 7.688, 24.283], [2.121, 7.931, 15.551], [8.144, 2.418, 13.544], [4.834, 3.487, 17.095], [8.765, 8.605, 13.025], [7.754, 8.592, 16.813], [5.078, 4.972, 15.834], [1.309, 2.66, 16.456], [8.69, 5.342, 14.84], [3.786, 0.172, 15.796], [8.3, 1.025, 18.744], [8.181, 8.761, 14.778], [2.434, 0.801, 15.972], [9.713, 9.302, 17.158], [2.372, 7.985, 12.963], [4.848, 1.34, 15.34], [6.43, 2.373, 17.66], [0.667, 7.956, 16.857], [4.28, -0.424, 17.085], [8.561, 6.722, 18.366], [8.381, 1.676, 14.824], [2.786, 3.732, 17.307], [8.81, 1.54, 12.397], [6.113, 0.189, 13.281], [6.55, 2.611, 13.426], [7.965, 4.098, 16.102]]}, "run_times": ["melt and quench of 2 cells with the learned potential PET-MAD, 64 runs (169 atoms): 2,249 to 5,240 s each on 4 vCPUs (AMD EPYC, Intel Xeon).", "r²SCAN relaxation, 126 runs (169 atoms): 118 to 813 s each on 16 vCPUs (AMD EPYC, Intel Xeon).", "HSE06 single point, 3 runs (169 atoms): 500 to 731 s each on 16 vCPUs (AMD EPYC)."]}